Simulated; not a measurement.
{"formula": "Ru2HfSi", "space_group": "Fm-3m", "property": "lattice thermal conductivity", "of": {"temperature_K": 600}, "method": {"name": "the phonons' Boltzmann equation with three-phonon, four-phonon and isotope scattering, and wave-like tunnelling between branches, on forces from r²SCAN", "program": "The DFT code, phono3py 4.13 and FourPhonon 1.3, with our own scripts for the force constants", "known_error": "In our test of r²SCAN near 300 K on 44 crystals that are bonded in three dimensions, it lay typically 13% above single crystals' measured values and 50% above polycrystals', and one in ten was off by a factor of 2."}, "notes": ["The crystal is taken as perfectly ordered, and any mixing of its elements on one kind of site, as in a solid solution, would usually lower the conductivity, and greatly if their masses differ widely.", "The conductivity is a mean over directions, for the perfect lattice as it is at 0 K, whether or not that survives to this temperature.", "The force constants were fitted to the forces in 72 randomly displaced supercells, with Born charges found by perturbation theory with r²SCAN.", "The strongest bonds set the cubic forces' share, which says little of a loosely held atom.", "The carriers' medians are weighted by the heat that each mode carries, and that of the free path needn't be the product of the other two. These medians follow whichever modes still carry the heat, so more scattering can raise them.", "Branches are counted from the lowest at each wavevector.", "The phonons' mesh has 3,375 wavevectors, and a listed mode's share of the heat is that of all its equivalent wavevectors together. The modes nearest Γ also stand for the longer waves that the mesh misses, so their shares, and those of the lowest frequencies, depend on the mesh.", "Tunnelling between branches is in the conductivity, and is left out of the shares of the heat and of the medians.", "The grains' walls are taken to scatter every phonon.", "Wavevectors q are in the reciprocal axes of the conventional cell.", "The values leave out spin–orbit coupling.", "The remaining notes are on the crystal's structure and ground state.", "In an intermetallic compound, boride, carbide or silicide of a transition metal, the gap in r²SCAN can be too wide as well as too narrow."], "values": {"conductivity_W_per_m_K": 8.0, "isotopically_pure_conductivity_W_per_m_K": 8.5, "conductivity_in_100_nm_grains_W_per_m_K": 6.3, "frequency_below_which_heat_is_carried_in_100_nm_grains_cm-1": {"50%": 124, "90%": 221}, "percent_of_heat_by_the_lowest_three_branches_in_100_nm_grains": 61, "lattice_thermal_diffusivity_mm2_per_s": 2.9, "isochoric_heat_capacity_MJ_per_m3_K": 2.79, "heat_carriers": {"median_free_path_nm": 12, "median_speed_km_per_s": 2.4, "median_lifetime_ps": 4.9, "percent_of_heat_capacity_that_carries_half_the_heat": 4.0}, "frequency_below_which_heat_is_carried_cm-1": {"50%": 103, "90%": 215}, "percent_of_heat_by_frequency_cm-1": {"0 to 25": 6, "25 to 50": 16, "50 to 75": 12, "75 to 100": 14, "100 to 125": 11, "125 to 150": 6, "150 to 175": 5, "175 to 200": 13, "200 to 225": 10, "225 to 250": 2, "over 250": 5}, "percent_of_heat_by_branch": {"1": 17, "2": 20, "3": 31, "4": 5, "5": 8, "6": 9, "7 to 12": 11}, "modes_that_carry_the_most_heat": [{"branch": 3, "at": "q = (1/15, 1/15, 1/15)", "equivalent_wavevectors": 8, "frequency_cm-1": 36, "speed_km_per_s": 5.6, "lifetime_ps": 34, "percent_of_heat": 4.2}, {"branch": 3, "at": "q = (2/15, 0, 0)", "equivalent_wavevectors": 6, "frequency_cm-1": 43, "speed_km_per_s": 5.8, "lifetime_ps": 43, "percent_of_heat": 4.0}, {"branch": 3, "at": "q = (1/5, 1/15, 1/15)", "equivalent_wavevectors": 24, "frequency_cm-1": 69, "speed_km_per_s": 5.4, "lifetime_ps": 9.3, "percent_of_heat": 2.3}, {"branch": 1, "at": "q = (1/15, 1/15, 1/15)", "equivalent_wavevectors": 8, "frequency_cm-1": 21, "speed_km_per_s": 3.3, "lifetime_ps": 45, "percent_of_heat": 1.9}, {"branch": 2, "at": "q = (1/15, 1/15, 1/15)", "equivalent_wavevectors": 8, "frequency_cm-1": 21, "speed_km_per_s": 3.3, "lifetime_ps": 45, "percent_of_heat": 1.9}, {"branch": 3, "at": "q = (2/15, 2/15, 0)", "equivalent_wavevectors": 12, "frequency_cm-1": 58, "speed_km_per_s": 5.5, "lifetime_ps": 12, "percent_of_heat": 1.6}, {"branch": 3, "at": "q = (1/5, 1/5, 1/15)", "equivalent_wavevectors": 24, "frequency_cm-1": 87, "speed_km_per_s": 5.1, "lifetime_ps": 7.9, "percent_of_heat": 1.5}, {"branch": 2, "at": "q = (2/15, 2/15, 0)", "equivalent_wavevectors": 12, "frequency_cm-1": 35, "speed_km_per_s": 3.3, "lifetime_ps": 32, "percent_of_heat": 1.5}], "heat_capacity_weighted_anharmonic_linewidth_percent_of_frequency": 1.3, "cubic_forces_at_classical_thermal_displacements_percent_of_harmonic": 14, "four_phonon_percent_of_heat_carrying_phonons_scattering": 9, "tunnelling_percent_of_conductivity": 2}, "structure": {"cell": {"a": 6.146}, "sites": [["Ru", "8c", 0.25, 0.25, 0.25], ["Hf", "4a", 0, 0, 0], ["Si", "4b", 0.5, 0.5, 0.5]], "relaxed_in": "r²SCAN", "starting_structure": "a calculated one from the Open Quantum Materials Database"}, "ground_state": {"method": "r²SCAN", "program": "dft", "energy_above_hull_meV_per_atom": 0, "magnetic_order": "none"}, "notes_on_the_results": {"notes": ["The conductivity would be 12% higher without four-phonon scattering, and 3% lower in the relaxation-time approximation.", "Our own correction for the longest sound waves, which phono3py's mesh samples poorly, gives 7% of the conductivity.", "By the fitted force constants, the lowest optical mode at Γ is 198 cm⁻¹, with 50% of its kinetic energy on Ru and 49% on Hf; and the lowest mode of the waves that double the cell, at L, is 108 cm⁻¹, moving the atoms mostly across the wavevector, with 66% of its kinetic energy on Hf and 34% on Ru. A mode can be low because its atoms are heavy, so these shares needn't show which atom is held most loosely.", "A separate calculation of its harmonic spectrum, by frozen waves, found no imaginary mode at its own wavevectors."]}, "run_times": {"this_property": ["Drawing of randomly displaced supercells: 1 s on 4 vCPUs (AMD EPYC).", "r²SCAN single point, 70 runs: from 8 s (24 atoms, 48 k-points) to 46 s (32 atoms, 96 k-points) on 16 vCPUs (AMD EPYC), summing to 24 min.", "r²SCAN single point, 6 runs (16 atoms): from 26 s to 29 s (both of those: 72 k-points) on 4 vCPUs (AMD EPYC), summing to 2.7 min.", "r²SCAN DFPT permittivity and Born charges with their ground state (4 atoms, 9×9×9 k-mesh, 14×14×14 k-mesh for the density and further k-points of its own for the field's response): 36 s on 4 vCPUs (AMD EPYC).", "phono3py and FourPhonon, phonon Boltzmann transport with three-phonon scattering and randomly sampled four-phonon processes, after a fit of force constants to given forces (4 atoms, 3,375 three-phonon q-points): 2.1 min on 16 vCPUs (AMD EPYC).", "Together these used 7.0 vCPU-hours."]}}